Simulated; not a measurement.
{"formula": "CaRh2O4", "space_group": "Fd-3m", "property": "effective masses", "method": {"name": "r²SCAN without spin–orbit coupling or phonons, as the bare bands' conductivity masses, averaged over each edge's carriers at 300 K", "program": "The DFT code and BoltzTraP2 26.3.1"}, "notes": ["The distance to the next band is the least at one k-point, among the states within 0.1 eV of the edge.", "Coordinates of k are in the reciprocal axes of the conventional cell.", "The remaining notes are on the crystal's structure and ground state.", "In our tests on compounds of Rh, Ir, Pd, Pt or Au with oxygen or a halogen, the gap in r²SCAN was typically 30 to 50% narrower than HSE06's, which may itself be too wide."], "caution": "Some of these results are doubtful; see the notes after them.", "structure": {"origin_choice": 2, "cell": {"a": 8.869}, "sites": [["Ca", "8a", 0.125, 0.125, 0.125], ["Rh", "16d", 0.5, 0.5, 0.5], ["O", "32e", 0.2691, 0.2691, 0.2691]], "relaxed_in": "r²SCAN", "starting_structure": "a calculated one from the Open Quantum Materials Database"}, "values": {"electron_mass_mₑ": 1.1, "electron_density_of_states_mass_mₑ": 3.5, "effective_density_of_conduction_states_at_300_K_per_cm3": 1.6e+20, "conduction_bottom_at": "near k = (0.95, 0, 0)", "distance_to_the_next_conduction_band_eV": 0.0, "hole_mass_mₑ": 3.2, "hole_density_of_states_mass_mₑ": 7.1, "effective_density_of_valence_states_at_300_K_per_cm3": 4.7e+20, "valence_top_at": "L", "distance_to_the_next_valence_band_eV": 0.24}, "ground_state": {"method": "r²SCAN", "program": "dft", "energy_above_hull_meV_per_atom": 67, "magnetic_order": "none"}, "notes_on_the_results": {"notes": ["The gap of these bands, 1.62 eV, is well under HSE06's with spin–orbit coupling, 3.11, but HSE06 can overstate the gaps of such compounds, so either may be the nearer.", "The remaining notes are on the crystal's structure and ground state.", "The crystal lies 67 meV per atom above another structure of this formula, a measured one (COD 4000544) in space group Pnma."], "on_the_method": {"known_error": "We have no test on bands as narrow as its holes', whose masses depend strongly on the functional, and whose real carriers often hop as small polarons."}}, "run_times": {"this_property": ["r²SCAN single point with band energies, 3 runs (14 atoms, 4×4×4 k-mesh): from 5 s (bands at 1 k-point) to 8 s (bands at 20 k-points) on 4 vCPUs (AMD EPYC), summing to 20 s.", "r²SCAN single point with band energies, 4 runs (14 atoms, 4×4×4 k-mesh): from 8 s (bands at 117 k-points) to 14 s (bands at 320 k-points) on 16 vCPUs (AMD EPYC), summing to 42 s.", "BoltzTraP2, band interpolation and Boltzmann transport (14 atoms, 6 bands, 219 irreducible k-points): 16 s on 4 vCPUs (AMD EPYC).", "Together these used 14 vCPU-minutes."]}}